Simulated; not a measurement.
{"formula": "La3Te4", "space_group": "I-43d", "property": "sound speeds, the Debye temperature, and rough estimates of the thermal conductivity", "method": {"name": "Christoffel's equation for sound, starting from the crystal as relaxed in optB88-vdW", "program": "VASP 6.6.1", "run_in": "optB88-vdW", "by_quantity": ["Debye temperature, longitudinal speed of sound, transverse speed of sound: optB88-vdW, from the elastic constants"], "in_general": "The elastic constants, from strained cells in the ground state's own method, give the speeds and the Debye temperature. Cahill's model gives the conductivity of a glass, and Slack's formula a rough one for the crystal, with no scattering calculated and the anharmonicity guessed from Poisson's ratio. In our test on 51 measured crystals, with r²SCAN's elastic constants, Slack's was typically off by a factor of 2.6, either way. The ground state's own program gives the stresses. Our own scripts fit the elastic constants to them, and apply the published formulas."}, "values": {"longitudinal_sound_speed_of_a_polycrystal_in_km/s": 3.56, "shear_sound_speed_of_a_polycrystal_in_km/s": 1.89, "Debye_mean_of_the_sound_speeds_in_km/s": 2.1, "highest_sound_speed_in_any_direction_in_km/s": 3.72, "lowest_sound_speed_in_any_direction_in_km/s": 1.76, "acoustic_impedance_of_a_polycrystal_in_MRayl": 24.1, "Debye_temperature_from_the_elastic_constants_in_K": 196, "least_lattice_thermal_conductivity_at_300_K_by_Cahill's_model_in_W/(m_K)": 0.39, "lattice_thermal_conductivity_at_300_K_by_Slack's_formula_in_W/(m_K)": null}, "structure": {"cell": {"a": 9.694}, "sites": [["La", "12a", 0.375, 0, 0.25], ["Te", "16c", 0.0755, 0.0755, 0.0755]], "relaxed_in": "optB88-vdW", "starting_structure": "a measured one from the Crystallography Open Database"}, "notes_on_the_results": {"notes": ["Sound, from the elastic constants by VASP's optB88-vdW: in a polycrystal 3.56 km/s lengthwise and 1.89 in shear, from a bulk modulus of 53.6 GPa, a shear modulus of 24.1 GPa and a density of 6.76 g/cm³. Its acoustic impedance is 24.1 MRayl.", "The three waves' speeds in km/s are 3.72, 1.76 and 1.76 along a. Over all directions they range from 1.76 to 3.72.", "Debye temperature: 196 K, from a mean speed of 2.10 km/s, which is over the single crystal's directions and weights the slowest waves most.", "Cahill's model gives 0.39 W/(m K) at 300 K for the conductivity that its lattice would have as a glass, which is roughly the least that it could have.", "In optB88-vdW it is a metal, whose electrons carry and scatter heat, so Slack's estimate is left out."]}, "run_times": {"this_calculation": ["The learned potential PET-OMat, finite-difference Hessian to precondition DFT's relaxation, 2 runs (14 atoms): 11 to 12 s each on 4 vCPUs (Intel Xeon).", "VASP, optB88-vdW relaxation in a fixed cell for the elastic constants, 2 runs (14 atoms, 7×7×7 k-mesh, 4 steps): 27 to 39 min each on 16 vCPUs.", "Together these used 17 vCPU-hours."]}}